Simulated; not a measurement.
{"formula": "Na3HgAs", "space_group": "P2_1/m", "property": "refractive index and optical absorption", "method": {"name": "r²SCAN+rVV10 by independent particles, moved to HSE06's gap, without excitons, local fields, phonons or spin–orbit coupling", "program": "dft", "known_error": "In our tests on 54 crystals with direct gaps over 1.2 eV, it missed the refractive index measured below the gap by 3% on average, while Abbe numbers were about a quarter too high, and absorption near the edge was often only half the measured."}, "notes": ["If p, d or f levels of Hg form a band edge, spin–orbit coupling mixes them, which can shrink the spread between polarisations.", "Coordinates of k are in the reciprocal axes of the conventional cell."], "caution": "The crystal's structure or ground state is in some doubt; see the notes after the results.", "values": {"refractive_index_at_long_wavelengths": 3.69, "electronic_permittivity": 13.6, "refractive_index_at_589_nm": 3.76, "refractive_index_at_589_nm_by_polarisation": {"nearly perpendicular to the bc plane": 3.78, "along b": 3.91, "at 3° from c": 3.73}, "birefringence_at_long_wavelengths": 0.465, "birefringence_at_589_nm": 0.187, "abbe_number": null, "onset_of_direct_absorption_at_1_per_μm_eV": 0.59, "onset_above_band_gap_eV": 0.2, "onset_of_direct_absorption_at_10_per_μm_eV": 1.23, "direct_absorption_at_589_nm_per_μm": 62, "efficiency_of_an_ideal_solar_cell_0.5_μm_thick_by_direct_absorption_percent": 8.7}, "structure": {"cell": {"a": 5.966, "b": 5.175, "c": 8.515, "beta": 92.99}, "sites": [["Na", "2e", 0.037, 0.25, 0.2788], ["Na", "2e", 0.3421, 0.25, 0.9154], ["Na", "2e", 0.5583, 0.25, 0.5954], ["Hg", "2e", 0.8438, 0.25, 0.9283], ["As", "2e", 0.5396, 0.25, 0.2482]], "relaxed_in": "r²SCAN+rVV10", "starting_structure": "a calculated one from the Alexandria database"}, "ground_state": {"method": "r²SCAN+rVV10", "program": "dft", "energy_above_hull_meV_per_atom": 72, "magnetic_order": "none"}, "notes_on_the_results": {"notes": ["Every transition is moved up by 0.11 eV, which makes the least direct gap 0.55 eV, as in HSE06. The band gap in HSE06 is 0.40 eV, and without phonons nothing is absorbed between the two.", "The transition across r²SCAN+rVV10's least direct gap, at a point near k = (0, 0.24, 0.5), is allowed: its Kane energy 2|p|²/m is 1.34 eV, as a mean over polarisations.", "Some polarisation reaches 1 per μm at 0.55 eV, and at 1.02 eV all of them do, a spread of 0.47 eV. The first polarisation lies along b and the last nearly perpendicular to the ab plane, 90° apart.", "Up to 8 eV, the mean ε₂, smoothed by 0.1 eV, has peaks of 22 at 2.0 eV and 4.1 at 5.8 eV.", "Light of 589 nm lies above the direct gap, so the index there is the real part of a complex one, which we haven't tested and which can change fast with the wavelength. The mean index doesn't rise from 656 nm to 486, where it is 4.60 and 2.94, so it has no Abbe number.", "Sunlight (AM1.5G) offers 67.0 mA/cm² above the band gap of 0.40 eV, of which a film 500 nm thick on a mirror, with no reflection at its front, absorbs 61.7 by direct transitions. With only the radiative loss of a perfect absorber with that gap, a film's efficiency would be 8.7%.", "The onsets share the error of HSE06's gap. In our tests on 27 semiconductors to which it gave under 1 eV, HSE06 missed the measured gap by 0.2 eV on average.", "The remaining notes are on the crystal's structure and ground state.", "In r²SCAN+rVV10, a gap as narrow as this crystal's is often half the real one, or less."]}, "run_times": {"this_property": ["HSE06 single point with band energies (10 atoms, 64 k-points, bands at 4 k-points): 35 s on 16 vCPUs (Intel Xeon).", "r²SCAN+rVV10 single point with independent-particle optics (10 atoms, 120 k-points, 60-point k-mesh for the optics, 110 bands, k·p interpolation between the k-points): 1.7 min on 4 vCPUs (Intel Xeon).", "r²SCAN+rVV10 single point with independent-particle optics (10 atoms, 120 k-points, 1 k-point for the optics, 14 empty bands): 40 s on 4 vCPUs (Intel Xeon).", "Together these used 19 vCPU-minutes."]}}